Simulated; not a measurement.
{"formula": "KBaNpS4", "space_group": "I4mm", "property": "effective masses", "method": {"name": "r²SCAN+rVV10 without spin–orbit coupling or phonons, as the bare bands' conductivity masses, averaged over each edge's carriers at 300 K", "program": "The DFT code and BoltzTraP2 26.3.1"}, "notes": ["A carrier's mass is the harmonic mean over directions.", "The distance to the next band is the least at one k-point, among the states within 0.1 eV of the edge.", "The masses are averaged over magnetic domains.", "The moments are held in their order, which a real crystal may have lost at 300 K. Another order, even of nearly the same energy, can halve or double a heavy mass.", "In reality an actinide's 5f bands are much changed by spin–orbit coupling and by correlation, which are left out, so the figures for any edge that is made of them are only a rough guide.", "The remaining notes are on the crystal's structure and ground state.", "A partly filled 5f shell has several states in r²SCAN, and a calculation can end in one that is up to 0.1 eV per atom above the lowest, with another gap and another ranking of the magnetic orders.", "The ground state's moments on neptunium are the spins alone, without the orbital moments that spin–orbit coupling brings. The real moments on neptunium, and their order, may be quite different, or they may vanish.", "r²SCAN puts the filled 5f levels of neptunium too high and the empty ones too low, so the real gap may be much wider than r²SCAN's.", "The ground state's two gaps alone don't show whether spin–orbit coupling has inverted the bands.", "With spin–orbit coupling a gap in r²SCAN+rVV10 is usually too narrow, unless the bands are inverted, so it needn't be nearer the real one than the gap without.", "r²SCAN+rVV10 can choose the wrong magnetic order, or give one to a crystal that really has none."], "caution": "Some of these results are doubtful; see the notes after them.", "values": {"electron_mass_mₑ": 5.3, "electron_masses_by_direction_mₑ": {"in the ab plane": 3.7, "along c": 37}, "electron_density_of_states_mass_mₑ": 8.5, "effective_density_of_conduction_states_at_300_K_per_cm3": 6.2e+20, "distance_to_the_next_conduction_band_of_its_spin_eV": 0.05, "hole_mass_mₑ": 4.1, "hole_masses_by_direction_mₑ": {"in the ab plane": 2.9, "along c": 20}, "hole_density_of_states_mass_mₑ": 5.2, "effective_density_of_valence_states_at_300_K_per_cm3": 3e+20, "distance_to_the_next_valence_band_of_its_spin_eV": 0.38}, "structure": {"cell": {"a": 5.185, "c": 15.522}, "sites": [["K", "2a", 0, 0, 0], ["Ba", "2a", 0, 0, 0.276], ["Np", "2a", 0, 0, 0.6364], ["S", "2a", 0, 0, 0.476], ["S", "2a", 0, 0, 0.8], ["S", "4b", 0, 0.5, 0.1435]], "relaxed_in": "r²SCAN+rVV10", "starting_structure": "a calculated one from the Alexandria database"}, "ground_state": {"method": "r²SCAN+rVV10", "program": "dft", "energy_above_hull_meV_per_atom": 112, "magnetic_order": "antiferromagnetic", "kind_of_order_is_decided_in_this_method": false}, "notes_on_the_results": {"notes": ["Spin–orbit coupling, which is left out, takes much of r²SCAN+rVV10's gap, so the real masses may be far from these, and even several times lighter.", "HSE06 puts a band edge in another valley, so the masses may differ from these.", "The gap of these bands, 0.75 eV, is well under HSE06's, 1.51, so their edges may be other states than the real ones, or have other shapes.", "The magnetic cell is twice as large as the crystal's primitive cell. That folds the bands, so the next band can be the same one, brought from another wavevector.", "The remaining notes are on the crystal's structure and ground state.", "The magnetic order is undecided, since the states that were compared may fill their orbitals differently.", "In its magnetic order, a distortion strains the crystal by up to 0.5% and shifts atoms by up to 0.02 Å, which is averaged out in the structure that is given."], "on_the_method": {"known_error": "We have no test on magnets or on bands as narrow as its electrons' and holes', whose masses depend strongly on the functional, and whose real carriers often hop as small polarons."}}, "run_times": {"this_property": ["r²SCAN+rVV10 single point with band energies, 5 runs (14 atoms, 108 k-points, spin-polarised): from 2.4 min (bands at 1 k-point) to 3.8 min (bands at 320 k-points) on 16 vCPUs (Intel Xeon), summing to 16 min.", "BoltzTraP2, band interpolation and Boltzmann transport (14 atoms, 16 bands, 237 irreducible k-points): 4 s on 4 vCPUs (AMD EPYC).", "Together these used 4.2 vCPU-hours."]}}